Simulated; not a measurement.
{"formula": "GaN", "space_group": "P6_3mc", "property": "the electronic and static permittivities, Born charges and optical vibrations at Γ", "method": {"name": "the dielectric response, starting from the crystal as relaxed in BLYP", "program": "our DFT code", "run_in": "BLYP", "as_run": ["Our DFT code calculated the response to a field and the vibrations at Γ by perturbation theory in BLYP, for the relaxed crystal. The k-mesh may be coarse for the vibrations. It wasn't refined further, since a small error in their forces would change the static permittivity by under 4%."], "by_quantity": ["birefringence: BLYP, of the electrons alone, at long wavelengths; in size", "refractive index: BLYP, of the electrons alone, at long wavelengths"], "in_general": "Perturbation theory gives the electronic permittivity and, except in most magnets, the Born charges. Where it can't take the ground state's functional, another stands in. Harmonic vibrations give the ions' part. Against measurements, r²SCAN's electronic permittivity was typically 5% off (HSE06's 2%), at worst 31% high or 66% low, and the top frequency 3%. Across 120 crystals, r²SCAN's static permittivity was typically 4% off below 20, and 21% above. Our DFT code gives the electrons' response and force constants. A repeat uses VASP. Our own scripts take slopes where runs give only forces or Berry phases, impose symmetry and sum rules, find the modes, and apply Gonze and Lee's formulas."}, "notes": ["Our DFT code calculated the response to a field and the vibrations at Γ by perturbation theory in BLYP, for the relaxed crystal. The k-mesh may be coarse for the vibrations. It wasn't refined further, since a small error in their forces would change the static permittivity by under 4%."], "values": {"electronic_permittivity": 6.08, "static_permittivity": 11.2, "refractive_index": 2.465, "birefringence": 0.036, "lowest_optical_vibration_at_Γ_in_cm⁻¹": 139, "highest_vibration_at_Γ_without_the_longitudinal_shift_in_cm⁻¹": 637, "highest_vibration_at_Γ_with_the_longitudinal_shift_in_cm⁻¹": 677}, "structure": {"cell": {"a": 3.251, "c": 5.303}, "sites": [["Ga", "2b", "1/3", "2/3", 0], ["N", "2b", "1/3", "2/3", 0.3765]], "relaxed_in": "BLYP", "starting_structure": "a calculated one from the Materials Project"}, "notes_on_the_results": {"notes": ["Electronic permittivity ε∞, with the ions held: 6.02 in the plane of a and b and 6.20 along c, with a mean of 6.08. Well below the gap and above the vibrations, the mean gives a refractive index of 2.465, and the birefringence is 0.036, with the higher index for a field along c.", "Born charges in e, as means over directions: Ga +2.70, N −2.70. For a shift and a field along c they are +2.79 and −2.79.", "Static permittivity, with the ions free and the cell held: 10.8 in the plane of a and b and 12.0 along c, with a mean of 11.2. Of the 5.13 that the ions add to the mean, 3.19 comes from the vibration at 505 cm⁻¹ (kinetic energy 83% N and 17% Ga) and 1.94 from that at 483 cm⁻¹ (83% N and 17% Ga). The polar vibrations' mean frequency, weighted by what each adds and taken over inverse squares, is 496 cm⁻¹.", "Optical vibrations at Γ, without the longitudinal shift, in cm⁻¹: 139 (×2), 315, 483*, 505* (×2), 510 (×2), 637. Those marked * are infrared-active. The lowest one's kinetic energy is 89% Ga and 11% N, and the highest one's 100% N. With the field that a long polar wave brings, the highest frequency in any direction is 677 cm⁻¹, and that vibration's kinetic energy is 83% N and 17% Ga."]}, "run_times": {"this_calculation": ["Our DFT code, BLYP DFPT Γ-point phonons, permittivity and Born charges with their ground state (4 atoms, 320 k-points, 1,568-point k-mesh for the field's response in a reduced basis): 46 s on 4 vCPUs (Intel Xeon)."]}}